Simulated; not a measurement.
{"formula": "Sr2Pt2Ge", "space_group": "Fdd2", "property": "surface energy and work function", "of": {"face": "(0 1 0)", "terminations": ["Ge, with Sr at 0.75 Å beneath it as cut", "Sr, with 2 Pt at 1.25 Å beneath it as cut"]}, "method": {"name": "r²SCAN on a slab", "program": "dft", "known_error": "In our r²SCAN tests, work functions were 0.2 eV too low on average and up to 0.7 (37 faces of 16 crystals), and five elements' mean surface energies within 21% of measurement; compounds' are untested."}, "notes": ["The surface stress is rough: in our test on one face of a metal, it went from 0.8 to 1.9 N/m with the mesh and the thickness.", "The slab's two sides differ, so its energy and stress are their means, and any pair of numbers is in the order of the terminations.", "The slab is bare and stoichiometric. A learned potential (PET-OMat) chose its cut and starting positions, from which r²SCAN relaxed it, with its middle held. A reconstruction may have been missed, and no other thickness was tried.", "The values leave out spin–orbit coupling."], "structure": {"cell": {"a": 10.074, "b": 15.968, "c": 5.889}, "sites": [["Sr", "16b", 0.0831, 0.203, 0], ["Pt", "16b", 0.0913, 0.1269, 0.4989], ["Ge", "8a", 0, 0, 0.2857]], "relaxed_in": "r²SCAN", "starting_structure": "a guess, made by putting other elements into another crystal's structure, and relaxing or resizing it with learned potentials", "slab": {"atoms": 20, "thickness_A": 16.0, "surface_cell": {"a": 5.83, "b": 5.83, "gamma": 119.4}}}, "values": {"mean_surface_energy_J_per_m2": 0.88, "work_function_eV": [3.05, 2.16], "mean_tensile_surface_stress_averaged_over_directions_N_per_m": 1.1, "outer_atoms_move_out_from_slab_middle_A": [{"Ge": -0.24}, {"Sr": -0.13}]}, "ground_state": {"method": "r²SCAN", "program": "dft", "energy_above_hull_meV_per_atom": 18, "magnetic_order": "none"}, "notes_on_the_results": {"notes": ["The cut breaks 13.5 Sr–Pt (3.24 Å), 10.1 Sr–Ge (3.30 to 3.65 Å), 10.1 Sr–Sr (3.68 to 3.71 Å) and 6.7 Pt–Ge (2.54 to 2.55 Å) bonds per nm², besides 3.4 Sr–Ge (3.75 Å) contacts, for the two new faces together.", "Another cut of this face gives 0.87 J/m²."]}, "run_times": {"this_property": ["The learned potential PET-OMat, first guess at the structure, which DFT may not use (10 atoms): 10 s on 4 vCPUs (AMD EPYC).", "The learned potential PET-OMat, screening and relaxations of candidate slabs, 3 runs (at most 112 atoms): from 51 s (1 face) to 3.1 min (13 faces) on 16 vCPUs, summing to 4.9 min.", "r²SCAN relaxation in a fixed cell, 7 runs (cell with vacuum): from 50 s (20 atoms, 49 k-points, 6 steps) to 4.4 min (60 atoms, 20 k-points, 6 steps) on 16 vCPUs, summing to 17 min.", "r²SCAN single point, 14 runs: from 36 s (10 atoms, 900 k-points) to 7.5 min (60 atoms, 30 k-points, cell with vacuum) on 16 vCPUs, summing to 37 min.", "Together these used 16 vCPU-hours.", "These runs were for 7 cuts of its faces together."]}}